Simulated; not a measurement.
{"formula": "BaPd", "space_group": "Cmcm", "property": "phonon spectrum", "method": {"name": "harmonic phonons by finite displacements in r²SCAN", "program": "The DFT code for the forces and phonopy 4.13 for the interpolation, with our own scripts for the force constants and sums", "known_error": "In our tests on crystals that r²SCAN makes metals without moments, the entropy at 298 K was typically 2% from the measured one and at worst 13% too low (13 crystals), the highest optical frequency at Γ, without any longitudinal shift, typically 4% and at worst 14% (14), and the zone's boundary wasn't tested."}, "notes": ["The force constants are from frozen waves at 12 distinct wavevectors, on a superlattice that is at least 12 Å across.", "The electrons are smeared by 0.15 eV, which weakens any anomaly that comes from the Fermi surface.", "The sums over the modes are given whether or not the crystal survives to each temperature, and leave out anharmonicity, thermal expansion and the electrons' part.", "The k-points can move a metal's low modes far: in our tests a denser mesh raised one by half in one metal, and made a large imaginary one real in another.", "An instability that the Fermi surface causes between the calculated wavevectors could be missed, as could a weak one to a uniform strain.", "The Debye temperature is that of a Debye spectrum with the same mean frequency, and can lie far from the usual one, which rests on the sound waves.", "The dispersion's lines are in the reciprocal axes of the conventional cell, and run from Γ up to the wave that doubles the primitive cell. A point with * is interpolated, which is least sure for the lowest branches, and can make a real mode imaginary.", "Wavevectors q are in the reciprocal axes of the conventional cell. After ≡ comes the shortest equivalent one.", "The remaining notes are on the crystal's structure and ground state.", "A real form can lie above another if it is made at high pressure or temperature. DFT can also misrank two forms, as r²SCAN puts rutile above anatase, and hcp Co above bcc."], "caution": "Some of these results are doubtful; see the notes after them.", "structure": {"cell": {"a": 4.426, "b": 11.829, "c": 4.679}, "sites": [["Ba", "4c", 0, 0.1376, 0.25], ["Pd", "4c", 0, 0.431, 0.25]], "relaxed_in": "r²SCAN", "starting_structure": "a calculated one from the Materials Project"}, "values": {"has_imaginary_modes": false, "highest_frequency_cm-1": 121, "optical_frequencies_at_gamma_cm-1": [64, 66, 71, 74, 78, 78, 86, 105, 112], "frequencies_at_zone_boundary_cm-1": {"q = (1, 0, 0) ≡ (0, 1, 0)": [36, 36, 48, 51, 53, 73, 76, 78, 91, 91, 94, 112], "q = (1/2, 1/2, 0)": [46, 47, 55, 58, 63, 70, 74, 76, 84, 106, 108, 112], "q = (1, 0, 1/2) ≡ (0, 1, 1/2)": [46, 46, 56, 56, 56, 56, 74, 74, 95, 95, 119, 119], "q = (0, 0, 1/2)": [51, 51, 56, 56, 71, 71, 78, 78, 86, 86, 106, 106], "q = (1/2, 1/2, 1/2)": [52, 52, 54, 54, 65, 65, 77, 77, 91, 91, 109, 109]}, "dispersion_cm-1": {"(ζ, 0, 0)": {"ζ = 0": [0, 0, 0, 64, 66, 71, 74, 78, 78, 86, 105, 112], "ζ = 1/4*": [26, 28, 49, 62, 63, 69, 72, 73, 89, 97, 108, 109], "ζ = 1/2": [46, 47, 58, 58, 59, 70, 74, 76, 93, 94, 108, 116], "ζ = 3/4*": [36, 41, 50, 59, 69, 69, 78, 79, 89, 89, 104, 110], "ζ = 1": [36, 36, 48, 51, 53, 73, 76, 78, 91, 91, 94, 112]}, "(0, ζ, 0)": {"ζ = 0": [0, 0, 0, 64, 66, 71, 74, 78, 78, 86, 105, 112], "ζ = 1/4*": [11, 12, 18, 62, 64, 72, 74, 77, 81, 88, 104, 112], "ζ = 1/2": [21, 23, 34, 58, 60, 74, 75, 75, 86, 89, 101, 112], "ζ = 3/4*": [30, 32, 46, 52, 55, 73, 75, 77, 90, 91, 97, 112], "ζ = 1": [36, 36, 48, 51, 53, 73, 76, 78, 91, 91, 94, 112]}, "(0, 0, ζ)": {"ζ = 0": [0, 0, 0, 64, 66, 71, 74, 78, 78, 86, 105, 112], "ζ = 1/8*": [13, 17, 24, 65, 68, 69, 76, 78, 78, 86, 105, 112], "ζ = 1/4*": [26, 33, 44, 68, 69, 72, 73, 77, 84, 85, 104, 111], "ζ = 3/8*": [39, 46, 56, 61, 70, 73, 74, 81, 82, 88, 104, 109], "ζ = 1/2": [51, 51, 56, 56, 71, 71, 78, 78, 86, 86, 106, 106]}}, "density_of_states": {"bin_width_cm-1": 10, "percent_of_modes": [0, 1, 2, 4, 9, 15, 17, 16, 10, 9, 10, 7, 0]}, "mean_frequency_cm-1": 73, "mean_frequency_by_element_cm-1": {"Ba": 74, "Pd": 72}, "debye_temperature_of_the_mean_frequency_K": 140, "widest_gap_cm-1": 0, "zero_point_energy_meV_per_atom": 13.6, "vibrational_free_energy_meV_per_atom": {"50 K": 11, "100 K": 1, "200 K": -36, "298 K": -84, "600 K": -279, "1000 K": -597}, "vibrational_entropy_J_per_K_mol_atoms": {"50 K": 12.2, "100 K": 26.3, "200 K": 42.7, "298 K": 52.5, "600 K": 69.8, "1000 K": 82.6}, "isochoric_heat_capacity_J_per_K_mol_atoms": {"50 K": 17.3, "100 K": 22.6, "200 K": 24.3, "298 K": 24.7, "600 K": 24.9, "1000 K": 24.9}, "isochoric_specific_heat_at_298_K_J_per_g_K": 0.202, "mean_on_site_force_constant_N_per_m": {"Ba": 48, "Pd": 36}, "rms_displacement_along_one_axis_at_298_K_Å": {"Ba": 0.126, "Pd": 0.144}, "rms_displacement_along_one_axis_at_0_K_Å": {"Ba": 0.044, "Pd": 0.05}, "rms_displacement_by_axis_at_298_K_Å": {"Ba": {"a": 0.124, "b": 0.125, "c": 0.127}, "Pd": {"a": 0.141, "b": 0.153, "c": 0.138}}}, "ground_state": {"method": "r²SCAN", "program": "dft", "energy_above_hull_meV_per_atom": 9, "magnetic_order": "none"}, "notes_on_the_results": {"notes": ["The zone's boundary is listed only where a wave doubles the cell. The softest mode there has 60% of its kinetic energy on Pd and 40% on Ba, and moves the atoms mostly along a. Pd moves furthest.", "The spectrum has no gap wider than 6 cm⁻¹.", "It's calculated as a metal, without LO–TO splitting, so if the real crystal has a gap, the top of each band of modes may be too low.", "The remaining notes are on the crystal's structure and ground state.", "The crystal lies 9 meV per atom above another structure of this formula, one from the Materials Project in space group P6_3/mmc."]}, "run_times": {"this_property": ["r²SCAN single point, 43 runs: from 24 s (4 atoms, 1,536 k-points) to 2.5 min (16 atoms, 384 k-points) on 16 vCPUs (AMD EPYC), summing to 57 min.", "phonopy, phonon spectrum and thermal properties from given force constants (4 atoms): 2 s on 4 vCPUs (AMD EPYC).", "phonopy, phonon density of states from given force constants (4 atoms): 2 s on 4 vCPUs (AMD EPYC).", "phonopy, phonon dispersion from given force constants (4 atoms): 2 s on 4 vCPUs (AMD EPYC).", "Together these used 15 vCPU-hours."]}}